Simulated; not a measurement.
{"formula": "ZnGaAl2", "space_group": "P4/mmm", "property": "plasma frequency and Fermi velocity", "method": {"name": "r²SCAN", "program": "The DFT code and BoltzTraP2 26.3.1", "known_error": "In our tests on 28 metals, its plasma frequencies missed the measured ones by 13% in the median and were mostly too high, most of all in the magnets Fe and FeSn, at 1.7 and 2.6 times the measured."}, "notes": ["BoltzTraP2 interpolated the bands from 294 irreducible k-points. The sums over the Fermi surface are at 300 K, without spin–orbit coupling. The plasma frequency is Drude's, unscreened. All electrons are taken to have one mean free path λ, which isn't calculated. Correlations that make electrons heavier are left out."], "structure": {"cell": {"a": 4.017, "c": 3.924}, "sites": [["Zn", "1a", 0, 0, 0], ["Ga", "1c", 0.5, 0.5, 0], ["Al", "2e", 0, 0.5, 0.5]], "relaxed_in": "r²SCAN", "starting_structure": "a calculated one from the Alexandria database"}, "values": {"plasma_frequency_eV": 11.87, "rms_fermi_velocity_1e5_m_per_s": 16.0, "resistivity_times_mean_free_path_1e-16_ohm_m2": 5.85, "lowest_plasma_frequency_eV": 11.74, "highest_plasma_frequency_eV": 12.12, "resistivity_times_mean_free_path_along_best_axis_1e-16_ohm_m2": 5.6, "resistivity_times_mean_free_path_along_worst_axis_1e-16_ohm_m2": 5.98}, "ground_state": {"method": "r²SCAN", "program": "dft", "energy_above_hull_meV_per_atom": 76, "magnetic_order": "none"}, "notes_on_the_results": {"notes": ["The plasma frequency is 11.74 eV in the ab plane and 12.12 along c, with a root mean square of 11.87. On their own k-mesh, these sums have 0.33 states per eV and atom at the Fermi level.", "The resistivity times λ is 5.98 × 10⁻¹⁶ Ω m² in the ab plane and 5.60 along c, with a harmonic mean of 5.85."]}, "run_times": {"this_property": ["r²SCAN single point with band energies, 3 runs (4 atoms, 686 k-points): from 8 s (bands at 120 k-points) to 14 s (bands at 320 k-points) on 4 vCPUs (Intel Xeon), summing to 32 s.", "BoltzTraP2, band interpolation and Boltzmann transport, 2 runs (4 atoms): 7 s (4 bands, 120 irreducible k-points) and 8 s (5 bands, 294 irreducible k-points) on 4 vCPUs (AMD EPYC).", "Together these used 3.1 vCPU-minutes."]}}